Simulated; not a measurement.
{"material": "amorphous Al₀.₉In₀.₁O₁.₂₉N₀.₁₄ on GaN", "family": "amorphous insulators on GaN and silicon carbide", "design": {"channel": "GaN", "host": "Al", "guest": "In", "share": 0.1, "nitrogen": 0.1}, "what": "one periodic stack of amorphous Al₀.₉In₀.₁O₁.₂₉N₀.₁₄ and GaN(0001), with two interfaces", "formula": "Al49Ga120In5H18N128O78", "method": "Quenched from the melt with the learned potential PET-MAD, and partly relaxed in r²SCAN with the channel's inner planes held. The barriers use this stack's line-up, HSE06 edges for the channel, and dielectric-dependent PBE0 edges for the vibrating glass. The channel is two mirrored halves, whose backs are capped with hydrogen and face each other across a gap.", "check_against_measurements": {"summary": "Barriers for holes were compared with 18 photoemission values from three groups, mostly of simple oxides on GaN. A change of insulator within one group's values was 0.63 eV off, against 1.03 eV for predicting no change, but among the metal oxides alone it was hardly better than predicting no change. Barriers for electrons failed the same check (1.6 eV off, no better than no change), and oxynitrides, the interface's own dipole and the other properties are unchecked.", "properties": {"barrier for holes": {"bar": "missed, with an error in a change of 0.63 eV, where 0.5 was allowed and predicting no change gives 1.03", "least_change_taken_as_resolved": "0.65 eV"}}, "failed": {"barrier for electrons": "an error in a change of 1.63 eV, against a bar of 0.50 and 1.60 for predicting no change"}}, "known_limit": "Against 12 measured cases on GaN and SiC, ten of this method's conduction edges were within about 0.8 eV, as often high as low. MgO's was about 3 eV too low, and that of an oxide of Al and Ti 1.5 eV too high. So a change in the barrier for electrons between insulators was no better than predicting none.", "caveats": ["By our own rule, a cell is partly crystallised if its cations' strongest Bragg peak is over half a perfect crystal's. Glassy ones have 0.15 to 0.4 of it, and some lie between.", "The hybrid's gaps of these glasses can miss those of real films by about 2 eV either way. Silica's is 9.9 eV against a measured 8.9 (Afanas'ev and Stesmans, 2000), and MgO's barriers on GaN are 2.3 eV for holes and 0.1 for electrons, against a measured 1.2 and 2.8 (Supardan and colleagues, 2019)."], "against_photoemission": "This very pair wasn't compared. In the check's Al₂O₃ on GaN, the insulator's conduction edge over the channel's valence edge is 0.13 eV above the median of 3 series of measurements (whose values span 0.8 eV), and the barrier for holes is within 0.1 eV of the median of 2 series of measurements (whose values span 0.8 eV). Nitrogen moves the valence edge, and this design may miss by another amount.", "quench_ps": 13.8, "partly_crystallised": false, "strongest_bragg_peak_of_the_cations": 0.267, "barriers_ev": {"electrons": 2.154, "holes": 0.244}, "r2scan_gap_at_one_k_point_ev": 0.614, "largest_force_left_ev_angstrom": 0.114, "structure_from_learned_potential": {"lattice_angstrom": [[9.567, 5.524, 0.0], [-9.567, 5.524, 0.0], [0.0, 0.0, 47.96]], "sites_fractional": [["Ga", 0.9997, 0.4985, 0.5834], ["Ga", 0.171, 0.8347, 0.5856], ["Ga", 0.0087, 0.9967, 0.5832], ["Ga", 0.1652, 0.3287, 0.5848], ["Ga", 0.3322, 0.6634, 0.5849], ["Ga", 0.3335, 0.1683, 0.5865], ["Ga", 0.4981, 0.4984, 0.5845], ["Ga", 0.667, 0.8377, 0.5836], ["Ga", 0.5041, 0.0064, 0.5861], ["Ga", 0.6641, 0.3327, 0.5852], ["Ga", 0.8305, 0.67, 0.5843], ["Ga", 0.8332, 0.1699, 0.5842], ["N", 0.1673, 0.6665, 0.5715], ["N", 0.335, 0.0027, 0.573], ["N", 0.17, 0.1666, 0.5707], ["N", 0.3316, 0.498, 0.5712], ["N", 0.497, 0.8353, 0.5726], ["N", 0.4985, 0.3323, 0.5715], ["N", 0.6634, 0.668, 0.571], ["N", 0.8394, 0.0014, 0.5722], ["N", 0.6663, 0.1688, 0.5707], ["N", 0.8318, 0.5013, 0.573], ["N", 0.0021, 0.827, 0.5708], ["N", 0.0014, 0.3337, 0.5706], ["Ga", 0.1669, 0.6669, 0.5308], ["Ga", 0.3337, 0.0009, 0.5315], ["Ga", 0.1679, 0.1672, 0.5305], ["Ga", 0.3331, 0.4996, 0.5308], ["Ga", 0.4991, 0.8337, 0.5311], ["Ga", 0.4995, 0.3328, 0.531], ["Ga", 0.6658, 0.6664, 0.5305], ["Ga", 0.8345, 0.0005, 0.5309], ["Ga", 0.6663, 0.1669, 0.5306], ["Ga", 0.8328, 0.4999, 0.5311], ["Ga", 0.0005, 0.832, 0.5304], ["Ga", 0.0005, 0.3332, 0.5304], ["N", 0.0, 0.5, 0.5175], ["N", 0.1667, 0.8333, 0.5175], ["N", 0.0, 0.0, 0.5175], ["N", 0.1667, 0.3333, 0.5175], ["N", 0.3333, 0.6667, 0.5175], ["N", 0.3333, 0.1667, 0.5175], ["N", 0.5, 0.5, 0.5175], ["N", 0.6667, 0.8333, 0.5175], ["N", 0.5, 0.0, 0.5175], ["N", 0.6667, 0.3333, 0.5175], ["N", 0.8333, 0.6667, 0.5175], ["N", 0.8333, 0.1667, 0.5175], ["Ga", 0.0, 0.5, 0.4767], ["Ga", 0.1667, 0.8333, 0.4767], ["Ga", 0.0, 0.0, 0.4767], ["Ga", 0.1667, 0.3333, 0.4767], ["Ga", 0.3333, 0.6667, 0.4767], ["Ga", 0.3333, 0.1667, 0.4767], ["Ga", 0.5, 0.5, 0.4767], ["Ga", 0.6667, 0.8333, 0.4767], ["Ga", 0.5, 0.0, 0.4767], ["Ga", 0.6667, 0.3333, 0.4767], ["Ga", 0.8333, 0.6667, 0.4767], ["Ga", 0.8333, 0.1667, 0.4767], ["N", 0.1667, 0.6667, 0.4634], ["N", 0.3333, 1.0, 0.4634], ["N", 0.1667, 0.1667, 0.4634], ["N", 0.3333, 0.5, 0.4634], ["N", 0.5, 0.8333, 0.4634], ["N", 0.5, 0.3333, 0.4634], ["N", 0.6667, 0.6667, 0.4634], ["N", 0.8333, 1.0, 0.4634], ["N", 0.6667, 0.1667, 0.4634], ["N", 0.8333, 0.5, 0.4634], ["N", 0.0, 0.8333, 0.4634], ["N", 1.0, 0.3333, 0.4634], ["Ga", 0.1667, 0.6667, 0.4226], ["Ga", 0.3333, 1.0, 0.4226], ["Ga", 0.1667, 0.1667, 0.4226], ["Ga", 0.3333, 0.5, 0.4226], ["Ga", 0.5, 0.8333, 0.4226], ["Ga", 0.5, 0.3333, 0.4226], ["Ga", 0.6667, 0.6667, 0.4226], ["Ga", 0.8333, 1.0, 0.4226], ["Ga", 0.6667, 0.1667, 0.4226], ["Ga", 0.8333, 0.5, 0.4226], ["Ga", 0.0, 0.8333, 0.4226], ["Ga", 1.0, 0.3333, 0.4226], ["N", 0.0, 0.5, 0.4092], ["N", 0.1667, 0.8333, 0.4092], ["N", 0.0, 0.0, 0.4092], ["N", 0.1667, 0.3333, 0.4092], ["N", 0.3333, 0.6667, 0.4092], ["N", 0.3333, 0.1667, 0.4092], ["N", 0.5, 0.5, 0.4092], ["N", 0.6667, 0.8333, 0.4092], ["N", 0.5, 0.0, 0.4092], ["N", 0.6667, 0.3333, 0.4092], ["N", 0.8333, 0.6667, 0.4092], ["N", 0.8333, 0.1667, 0.4092], ["Ga", 0.0, 0.5, 0.3684], ["Ga", 0.1667, 0.8333, 0.3684], ["Ga", 0.0, 0.0, 0.3684], ["Ga", 0.1667, 0.3333, 0.3684], ["Ga", 0.3333, 0.6667, 0.3684], ["Ga", 0.3333, 0.1667, 0.3684], ["Ga", 0.5, 0.5, 0.3684], ["Ga", 0.6667, 0.8333, 0.3684], ["Ga", 0.5, 0.0, 0.3684], ["Ga", 0.6667, 0.3333, 0.3684], ["Ga", 0.8333, 0.6667, 0.3684], ["Ga", 0.8333, 0.1667, 0.3684], ["N", 0.1667, 0.6667, 0.3551], ["N", 0.3333, 1.0, 0.3551], ["N", 0.1667, 0.1667, 0.3551], ["N", 0.3333, 0.5, 0.3551], ["N", 0.5, 0.8333, 0.3551], ["N", 0.5, 0.3333, 0.3551], ["N", 0.6667, 0.6667, 0.3551], ["N", 0.8333, 1.0, 0.3551], ["N", 0.6667, 0.1667, 0.3551], ["N", 0.8333, 0.5, 0.3551], ["N", 0.0, 0.8333, 0.3551], ["N", 1.0, 0.3333, 0.3551], ["H", 0.3333, 1.0, 0.3338], ["H", 0.1667, 0.1667, 0.3338], ["H", 0.3333, 0.5, 0.3338], ["H", 0.5, 0.8333, 0.3338], ["H", 0.6667, 0.6667, 0.3338], ["H", 0.6667, 0.1667, 0.3338], ["H", 0.8333, 0.5, 0.3338], ["H", 0.0, 0.8333, 0.3338], ["H", 1.0, 0.3333, 0.3338], ["Ga", 0.0022, 0.4996, 0.0002], ["Ga", 0.1684, 0.834, 0.9988], ["Ga", 0.0048, 0.9944, 0.9994], ["Ga", 0.1777, 0.3401, 0.9973], ["Ga", 0.3407, 0.6717, 0.0014], ["Ga", 0.3374, 0.1716, 0.9988], ["Ga", 0.5073, 0.5028, 0.0026], ["Ga", 0.6703, 0.8372, 0.0027], ["Ga", 0.4961, 0.9987, 0.9999], ["Ga", 0.6705, 0.3287, 0.9994], ["Ga", 0.836, 0.6643, 0.0049], ["Ga", 0.8388, 0.164, 0.0026], ["N", 0.1689, 0.6675, 0.0126], ["N", 0.3302, 0.0023, 0.0133], ["N", 0.1679, 0.1688, 0.0113], ["N", 0.3387, 0.5031, 0.0137], ["N", 0.5041, 0.8379, 0.0142], ["N", 0.5069, 0.3343, 0.0134], ["N", 0.67, 0.6699, 0.0154], ["N", 0.8415, 0.9997, 0.0142], ["N", 0.668, 0.1614, 0.0136], ["N", 0.8344, 0.4945, 0.0141], ["N", 0.0056, 0.8329, 0.0144], ["N", 0.0083, 0.3349, 0.0126], ["Ga", 0.1666, 0.6672, 0.0539], ["Ga", 0.3325, 0.0004, 0.0539], ["Ga", 0.167, 0.1675, 0.0532], ["Ga", 0.3333, 0.5, 0.0543], ["Ga", 0.5004, 0.8344, 0.0547], ["Ga", 0.501, 0.3327, 0.0542], ["Ga", 0.6664, 0.6669, 0.0555], ["Ga", 0.835, 1.0, 0.0548], ["Ga", 0.6662, 0.1657, 0.0542], ["Ga", 0.8331, 0.4978, 0.0547], ["Ga", 0.0021, 0.8346, 0.0548], ["Ga", 0.0023, 0.3341, 0.0538], ["N", 0.0, 0.5, 0.0675], ["N", 0.1667, 0.8333, 0.0675], ["N", 0.0, 0.0, 0.0675], ["N", 0.1667, 0.3333, 0.0675], ["N", 0.3333, 0.6667, 0.0675], ["N", 0.3333, 0.1667, 0.0675], ["N", 0.5, 0.5, 0.0675], ["N", 0.6667, 0.8333, 0.0675], ["N", 0.5, 0.0, 0.0675], ["N", 0.6667, 0.3333, 0.0675], ["N", 0.8333, 0.6667, 0.0675], ["N", 0.8333, 0.1667, 0.0675], ["Ga", 0.0, 0.5, 0.1083], ["Ga", 0.1667, 0.8333, 0.1083], ["Ga", 0.0, 0.0, 0.1083], ["Ga", 0.1667, 0.3333, 0.1083], ["Ga", 0.3333, 0.6667, 0.1083], ["Ga", 0.3333, 0.1667, 0.1083], ["Ga", 0.5, 0.5, 0.1083], ["Ga", 0.6667, 0.8333, 0.1083], ["Ga", 0.5, 0.0, 0.1083], ["Ga", 0.6667, 0.3333, 0.1083], ["Ga", 0.8333, 0.6667, 0.1083], ["Ga", 0.8333, 0.1667, 0.1083], ["N", 0.1667, 0.6667, 0.1217], ["N", 0.3333, 1.0, 0.1217], ["N", 0.1667, 0.1667, 0.1217], ["N", 0.3333, 0.5, 0.1217], ["N", 0.5, 0.8333, 0.1217], ["N", 0.5, 0.3333, 0.1217], ["N", 0.6667, 0.6667, 0.1217], ["N", 0.8333, 1.0, 0.1217], ["N", 0.6667, 0.1667, 0.1217], ["N", 0.8333, 0.5, 0.1217], ["N", 0.0, 0.8333, 0.1217], ["N", 1.0, 0.3333, 0.1217], ["Ga", 0.1667, 0.6667, 0.1625], ["Ga", 0.3333, 1.0, 0.1625], ["Ga", 0.1667, 0.1667, 0.1625], ["Ga", 0.3333, 0.5, 0.1625], ["Ga", 0.5, 0.8333, 0.1625], ["Ga", 0.5, 0.3333, 0.1625], ["Ga", 0.6667, 0.6667, 0.1625], ["Ga", 0.8333, 1.0, 0.1625], ["Ga", 0.6667, 0.1667, 0.1625], ["Ga", 0.8333, 0.5, 0.1625], ["Ga", 0.0, 0.8333, 0.1625], ["Ga", 1.0, 0.3333, 0.1625], ["N", 0.0, 0.5, 0.1758], ["N", 0.1667, 0.8333, 0.1758], ["N", 0.0, 0.0, 0.1758], ["N", 0.1667, 0.3333, 0.1758], ["N", 0.3333, 0.6667, 0.1758], ["N", 0.3333, 0.1667, 0.1758], ["N", 0.5, 0.5, 0.1758], ["N", 0.6667, 0.8333, 0.1758], ["N", 0.5, 0.0, 0.1758], ["N", 0.6667, 0.3333, 0.1758], ["N", 0.8333, 0.6667, 0.1758], ["N", 0.8333, 0.1667, 0.1758], ["Ga", 0.0, 0.5, 0.2166], ["Ga", 0.1667, 0.8333, 0.2166], ["Ga", 0.0, 0.0, 0.2166], ["Ga", 0.1667, 0.3333, 0.2166], ["Ga", 0.3333, 0.6667, 0.2166], ["Ga", 0.3333, 0.1667, 0.2166], ["Ga", 0.5, 0.5, 0.2166], ["Ga", 0.6667, 0.8333, 0.2166], ["Ga", 0.5, 0.0, 0.2166], ["Ga", 0.6667, 0.3333, 0.2166], ["Ga", 0.8333, 0.6667, 0.2166], ["Ga", 0.8333, 0.1667, 0.2166], ["N", 0.1667, 0.6667, 0.23], ["N", 0.3333, 1.0, 0.23], ["N", 0.1667, 0.1667, 0.23], ["N", 0.3333, 0.5, 0.23], ["N", 0.5, 0.8333, 0.23], ["N", 0.5, 0.3333, 0.23], ["N", 0.6667, 0.6667, 0.23], ["N", 0.8333, 1.0, 0.23], ["N", 0.6667, 0.1667, 0.23], ["N", 0.8333, 0.5, 0.23], ["N", 0.0, 0.8333, 0.23], ["N", 1.0, 0.3333, 0.23], ["H", 0.3333, 1.0, 0.2512], ["H", 0.1667, 0.1667, 0.2512], ["H", 0.3333, 0.5, 0.2512], ["H", 0.5, 0.8333, 0.2512], ["H", 0.6667, 0.6667, 0.2512], ["H", 0.6667, 0.1667, 0.2512], ["H", 0.8333, 0.5, 0.2512], ["H", 0.0, 0.8333, 0.2512], ["H", 1.0, 0.3333, 0.2512], ["Al", 0.14, 0.1414, 0.6396], ["N", 0.1575, 0.3115, 0.6247], ["O", 0.8202, 0.2149, 0.8625], ["O", 0.4318, 0.7119, 0.7049], ["O", 0.3174, 0.4266, 0.767], ["O", 0.5548, 0.9772, 0.8582], ["O", 0.8829, 0.8767, 0.8019], ["O", 0.3509, 0.6956, 0.9631], ["Al", 0.4289, 0.6062, 0.7768], ["O", 0.6148, 0.6751, 0.7762], ["Al", 0.7846, 0.8761, 0.8913], ["Al", 0.547, 0.3892, 0.8848], ["O", 0.2455, 0.0691, 0.7224], ["Al", 0.6856, 0.6821, 0.9527], ["O", 0.6391, 0.2521, 0.6751], ["Al", 0.4006, 0.381, 0.9431], ["In", 0.9328, 0.4252, 0.7345], ["O", 0.0829, 0.173, 0.8586], ["N", 0.3321, 0.4861, 0.6754], ["N", 0.9987, 0.3215, 0.7611], ["O", 0.6397, 0.3234, 0.6241], ["O", 0.8518, 0.6528, 0.7559], ["Al", 0.031, 0.7395, 0.7547], ["Al", 0.2589, 0.9194, 0.7146], ["O", 0.2051, 0.2777, 0.7212], ["Al", 0.0037, 0.967, 0.774], ["O", 0.2397, 0.389, 0.9592], ["Al", 0.6464, 0.6783, 0.6354], ["O", 0.9731, 0.4632, 0.9621], ["O", 0.1146, 0.8952, 0.7765], ["Al", 0.8005, 0.6322, 0.8935], ["O", 0.9242, 0.0832, 0.7052], ["Al", 0.9485, 0.8544, 0.6421], ["O", 0.6954, 0.8412, 0.964], ["O", 0.9743, 0.9557, 0.738], ["In", 0.4929, 0.1533, 0.937], ["In", 0.4344, 0.8046, 0.832], ["O", 0.088, 0.1504, 0.7822], ["O", 0.1189, 0.6576, 0.7666], ["O", 0.7919, 0.2399, 0.7143], ["Al", 0.93, 0.1709, 0.7823], ["O", 0.7296, 0.4299, 0.8841], ["O", 0.7785, 0.7408, 0.9216], ["O", 0.4158, 0.7378, 0.7592], ["O", 0.2102, 0.8102, 0.6232], ["O", 0.1765, 0.151, 0.6757], ["O", 0.354, 0.6184, 0.808], ["O", 0.003, 0.7756, 0.6652], ["O", 0.8518, 0.5114, 0.7037], ["N", 0.4081, 0.9657, 0.6913], ["Al", 0.6765, 0.1932, 0.643], ["Al", 0.7284, 0.0409, 0.8408], ["In", 0.9807, 0.9465, 0.843], ["N", 0.4985, 0.5014, 0.6245], ["O", 0.8149, 0.7151, 0.6215], ["Al", 0.2518, 0.2046, 0.8476], ["O", 0.4066, 0.2806, 0.8657], ["O", 0.1422, 0.8109, 0.9586], ["Al", 0.7206, 0.8529, 0.7909], ["O", 0.9236, 0.0004, 0.6484], ["Al", 0.4681, 0.8527, 0.7284], ["Al", 0.4905, 0.633, 0.8893], ["Al", 0.306, 0.8146, 0.9431], ["O", 0.1533, 0.6411, 0.6738], ["O", 0.8048, 0.0001, 0.767], ["Al", 0.7021, 0.646, 0.7449], ["Al", 0.9991, 0.3254, 0.6356], ["Al", 0.0099, 0.543, 0.9272], ["O", 0.6111, 0.5726, 0.8839], ["O", 0.5276, 0.0416, 0.6248], ["O", 0.5489, 0.2313, 0.726], ["O", 0.3911, 0.6203, 0.86], ["Al", 0.988, 0.2548, 0.8475], ["Al", 0.8475, 0.9964, 0.9484], ["Al", 0.7691, 0.2898, 0.8884], ["Al", 0.3057, 0.3218, 0.6891], ["O", 0.7158, 0.0748, 0.6688], ["O", 0.0849, 0.9826, 0.6183], ["Al", 0.2785, 0.4901, 0.8346], ["O", 0.3062, 0.6231, 0.6242], ["O", 0.6639, 0.7025, 0.67], ["Al", 0.4989, 0.3402, 0.64], ["Al", 0.3947, 0.1209, 0.7458], ["O", 0.0914, 0.7704, 0.7182], ["Al", 0.5439, 0.9565, 0.8951], ["O", 0.361, 0.2155, 0.9615], ["O", 0.9798, 0.954, 0.9603], ["O", 0.473, 0.3428, 0.6768], ["O", 0.6937, 0.7772, 0.7249], ["O", 0.3486, 0.1609, 0.7796], ["In", 0.3554, 0.9641, 0.6511], ["Al", 0.1639, 0.6436, 0.6372], ["Al", 0.8362, 0.2938, 0.9488], ["O", 0.3273, 0.8744, 0.8047], ["Al", 0.2534, 0.9871, 0.8015], ["O", 0.6384, 0.985, 0.7224], ["O", 0.2978, 0.3448, 0.8215], ["O", 0.8983, 0.3676, 0.9152], ["O", 0.6825, 0.2868, 0.9617], ["Al", 0.6229, 0.3775, 0.7007], ["O", 0.8536, 0.0176, 0.9138], ["O", 0.9484, 0.6558, 0.9178], ["N", 0.8256, 0.1824, 0.6229], ["O", 0.158, 0.5066, 0.7221], ["O", 0.3384, 0.189, 0.6267], ["O", 0.5347, 0.5267, 0.9637], ["Al", 0.0017, 0.6606, 0.6895], ["Al", 0.1658, 0.3818, 0.7438], ["Al", 0.281, 0.5473, 0.9405], ["O", 0.5906, 0.8156, 0.8976], ["O", 0.3867, 0.9072, 0.9125], ["O", 0.8507, 0.1517, 0.9631], ["O", 0.1085, 0.4271, 0.8435], ["N", 0.3661, 0.9347, 0.7459], ["O", 0.4384, 0.9759, 0.9632], ["Al", 0.5618, 0.6552, 0.6992], ["O", 0.8018, 0.9534, 0.8579], ["Al", 0.2595, 0.5814, 0.693], ["O", 0.8791, 0.1553, 0.8175], ["Al", 0.0927, 0.0908, 0.7132], ["Al", 0.7718, 0.0069, 0.6412], ["Al", 0.2698, 0.2691, 0.7879], ["Al", 0.8734, 0.192, 0.6895], ["Al", 0.6097, 0.1204, 0.7036], ["O", 0.998, 0.3294, 0.671], ["O", 0.1889, 0.6203, 0.9242], ["O", 0.632, 0.904, 0.8136], ["Al", 0.7959, 0.9625, 0.7294], ["Al", 0.9689, 0.7852, 0.9449], ["O", 0.8281, 0.6673, 0.9669], ["O", 0.0201, 0.4923, 0.6225], ["O", 0.4956, 0.3331, 0.9195], ["O", 0.8817, 0.7912, 0.8749], ["Al", 0.3249, 0.479, 0.638], ["O", 0.3936, 0.5224, 0.9184], ["O", 0.6603, 0.8425, 0.6228], ["N", 0.1917, 0.0344, 0.8314], ["O", 0.6352, 0.1414, 0.9074], ["Al", 0.2918, 0.7857, 0.7715], ["O", 0.5937, 0.5179, 0.7188]]}, "structure_after_r2scan": {"lattice_angstrom": [[9.567, 5.524, 0.0], [-9.567, 5.524, 0.0], [0.0, 0.0, 47.96]], "sites_fractional": [["Ga", 0.9997, 0.5004, 0.583], ["Ga", 0.1707, 0.8335, 0.5853], ["Ga", 0.0102, 0.9999, 0.5836], ["Ga", 0.164, 0.3285, 0.5854], ["Ga", 0.3316, 0.6629, 0.5852], ["Ga", 0.3369, 0.1686, 0.5878], ["Ga", 0.4969, 0.4956, 0.5862], ["Ga", 0.6656, 0.8361, 0.5837], ["Ga", 0.5021, 0.0042, 0.5851], ["Ga", 0.6653, 0.3347, 0.5842], ["Ga", 0.8294, 0.6707, 0.585], ["Ga", 0.8316, 0.1691, 0.5834], ["N", 0.1681, 0.6669, 0.5711], ["N", 0.3335, 0.0023, 0.5725], ["N", 0.1728, 0.1681, 0.5714], ["N", 0.3313, 0.4974, 0.5718], ["N", 0.4965, 0.8336, 0.5721], ["N", 0.4981, 0.3324, 0.5715], ["N", 0.6621, 0.6664, 0.5713], ["N", 0.8389, 0.0005, 0.5721], ["N", 0.6653, 0.1685, 0.57], ["N", 0.8331, 0.5045, 0.5723], ["N", 0.0017, 0.8291, 0.5716], ["N", 0.001, 0.3344, 0.5705], ["Ga", 0.1674, 0.6671, 0.5308], ["Ga", 0.3335, 0.0013, 0.5316], ["Ga", 0.1687, 0.1677, 0.531], ["Ga", 0.3332, 0.4995, 0.5313], ["Ga", 0.4989, 0.8334, 0.5311], ["Ga", 0.4989, 0.3329, 0.5312], ["Ga", 0.6653, 0.6659, 0.5309], ["Ga", 0.8344, 0.0002, 0.531], ["Ga", 0.6661, 0.1669, 0.5303], ["Ga", 0.8329, 0.5007, 0.5311], ["Ga", 0.0003, 0.8322, 0.5309], ["Ga", 0.0008, 0.3334, 0.5305], ["N", 0.0, 0.5, 0.5175], ["N", 0.1667, 0.8333, 0.5175], ["N", 0.0, 0.0, 0.5175], ["N", 0.1667, 0.3333, 0.5175], ["N", 0.3333, 0.6667, 0.5175], ["N", 0.3333, 0.1667, 0.5175], ["N", 0.5, 0.5, 0.5175], ["N", 0.6667, 0.8333, 0.5175], ["N", 0.5, 0.0, 0.5175], ["N", 0.6667, 0.3333, 0.5175], ["N", 0.8333, 0.6667, 0.5175], ["N", 0.8333, 0.1667, 0.5175], ["Ga", 0.0, 0.5, 0.4767], ["Ga", 0.1667, 0.8333, 0.4767], ["Ga", 0.0, 0.0, 0.4767], ["Ga", 0.1667, 0.3333, 0.4767], ["Ga", 0.3333, 0.6667, 0.4767], ["Ga", 0.3333, 0.1667, 0.4767], ["Ga", 0.5, 0.5, 0.4767], ["Ga", 0.6667, 0.8333, 0.4767], ["Ga", 0.5, 0.0, 0.4767], ["Ga", 0.6667, 0.3333, 0.4767], ["Ga", 0.8333, 0.6667, 0.4767], ["Ga", 0.8333, 0.1667, 0.4767], ["N", 0.1667, 0.6667, 0.4634], ["N", 0.3333, 1.0, 0.4634], ["N", 0.1667, 0.1667, 0.4634], ["N", 0.3333, 0.5, 0.4634], ["N", 0.5, 0.8333, 0.4634], ["N", 0.5, 0.3333, 0.4634], ["N", 0.6667, 0.6667, 0.4634], ["N", 0.8333, 1.0, 0.4634], ["N", 0.6667, 0.1667, 0.4634], ["N", 0.8333, 0.5, 0.4634], ["N", 0.0, 0.8333, 0.4634], ["N", 1.0, 0.3333, 0.4634], ["Ga", 0.1667, 0.6667, 0.4226], ["Ga", 0.3333, 1.0, 0.4226], ["Ga", 0.1667, 0.1667, 0.4226], ["Ga", 0.3333, 0.5, 0.4226], ["Ga", 0.5, 0.8333, 0.4226], ["Ga", 0.5, 0.3333, 0.4226], ["Ga", 0.6667, 0.6667, 0.4226], ["Ga", 0.8333, 1.0, 0.4226], ["Ga", 0.6667, 0.1667, 0.4226], ["Ga", 0.8333, 0.5, 0.4226], ["Ga", 0.0, 0.8333, 0.4226], ["Ga", 1.0, 0.3333, 0.4226], ["N", 0.0, 0.5, 0.4092], ["N", 0.1667, 0.8333, 0.4092], ["N", 0.0, 0.0, 0.4092], ["N", 0.1667, 0.3333, 0.4092], ["N", 0.3333, 0.6667, 0.4092], ["N", 0.3333, 0.1667, 0.4092], ["N", 0.5, 0.5, 0.4092], ["N", 0.6667, 0.8333, 0.4092], ["N", 0.5, 0.0, 0.4092], ["N", 0.6667, 0.3333, 0.4092], ["N", 0.8333, 0.6667, 0.4092], ["N", 0.8333, 0.1667, 0.4092], ["Ga", 0.0, 0.5, 0.3684], ["Ga", 0.1667, 0.8333, 0.3684], ["Ga", 0.0, 0.0, 0.3684], ["Ga", 0.1667, 0.3333, 0.3684], ["Ga", 0.3333, 0.6667, 0.3684], ["Ga", 0.3333, 0.1667, 0.3684], ["Ga", 0.5, 0.5, 0.3684], ["Ga", 0.6667, 0.8333, 0.3684], ["Ga", 0.5, 0.0, 0.3684], ["Ga", 0.6667, 0.3333, 0.3684], ["Ga", 0.8333, 0.6667, 0.3684], ["Ga", 0.8333, 0.1667, 0.3684], ["N", 0.1667, 0.6667, 0.3551], ["N", 0.3333, 1.0, 0.3551], ["N", 0.1667, 0.1667, 0.3551], ["N", 0.3333, 0.5, 0.3551], ["N", 0.5, 0.8333, 0.3551], ["N", 0.5, 0.3333, 0.3551], ["N", 0.6667, 0.6667, 0.3551], ["N", 0.8333, 1.0, 0.3551], ["N", 0.6667, 0.1667, 0.3551], ["N", 0.8333, 0.5, 0.3551], ["N", 0.0, 0.8333, 0.3551], ["N", 1.0, 0.3333, 0.3551], ["H", 0.3333, 1.0, 0.3338], ["H", 0.1667, 0.1667, 0.3338], ["H", 0.3333, 0.5, 0.3338], ["H", 0.5, 0.8333, 0.3338], ["H", 0.6667, 0.6667, 0.3338], ["H", 0.6667, 0.1667, 0.3338], ["H", 0.8333, 0.5, 0.3338], ["H", 0.0, 0.8333, 0.3338], ["H", 1.0, 0.3333, 0.3338], ["Ga", 0.9978, 0.4983, 0.9997], ["Ga", 0.1641, 0.8333, 0.9984], ["Ga", 0.0008, 0.9939, 0.999], ["Ga", 0.1733, 0.3391, 0.9973], ["Ga", 0.3368, 0.6706, 0.0011], ["Ga", 0.3332, 0.1706, 0.9989], ["Ga", 0.5035, 0.5015, 0.0022], ["Ga", 0.6667, 0.8363, 0.0027], ["Ga", 0.4921, 0.9978, 0.9996], ["Ga", 0.6664, 0.3277, 0.9992], ["Ga", 0.8325, 0.6635, 0.0045], ["Ga", 0.8347, 0.1635, 0.0021], ["N", 0.165, 0.6666, 0.0125], ["N", 0.3264, 0.0014, 0.0134], ["N", 0.1638, 0.1679, 0.0115], ["N", 0.3357, 0.5025, 0.0136], ["N", 0.5005, 0.8369, 0.0141], ["N", 0.5037, 0.3338, 0.0134], ["N", 0.6664, 0.6688, 0.0153], ["N", 0.8381, 0.9995, 0.014], ["N", 0.6645, 0.1606, 0.0136], ["N", 0.8311, 0.494, 0.014], ["N", 0.0019, 0.8324, 0.0142], ["N", 0.0045, 0.3341, 0.0125], ["Ga", 0.166, 0.6671, 0.0537], ["Ga", 0.3319, 0.0003, 0.0538], ["Ga", 0.1663, 0.1672, 0.0531], ["Ga", 0.333, 0.5, 0.0542], ["Ga", 0.4999, 0.8344, 0.0545], ["Ga", 0.5008, 0.3328, 0.054], ["Ga", 0.666, 0.6668, 0.0553], ["Ga", 0.8348, 0.0001, 0.0546], ["Ga", 0.6656, 0.1655, 0.0541], ["Ga", 0.8327, 0.4979, 0.0545], ["Ga", 0.0018, 0.8345, 0.0545], ["Ga", 0.0018, 0.334, 0.0537], ["N", 0.0, 0.5, 0.0675], ["N", 0.1667, 0.8333, 0.0675], ["N", 0.0, 0.0, 0.0675], ["N", 0.1667, 0.3333, 0.0675], ["N", 0.3333, 0.6667, 0.0675], ["N", 0.3333, 0.1667, 0.0675], ["N", 0.5, 0.5, 0.0675], ["N", 0.6667, 0.8333, 0.0675], ["N", 0.5, 0.0, 0.0675], ["N", 0.6667, 0.3333, 0.0675], ["N", 0.8333, 0.6667, 0.0675], ["N", 0.8333, 0.1667, 0.0675], ["Ga", 0.0, 0.5, 0.1083], ["Ga", 0.1667, 0.8333, 0.1083], ["Ga", 0.0, 0.0, 0.1083], ["Ga", 0.1667, 0.3333, 0.1083], ["Ga", 0.3333, 0.6667, 0.1083], ["Ga", 0.3333, 0.1667, 0.1083], ["Ga", 0.5, 0.5, 0.1083], ["Ga", 0.6667, 0.8333, 0.1083], ["Ga", 0.5, 0.0, 0.1083], ["Ga", 0.6667, 0.3333, 0.1083], ["Ga", 0.8333, 0.6667, 0.1083], ["Ga", 0.8333, 0.1667, 0.1083], ["N", 0.1667, 0.6667, 0.1217], ["N", 0.3333, 1.0, 0.1217], ["N", 0.1667, 0.1667, 0.1217], ["N", 0.3333, 0.5, 0.1217], ["N", 0.5, 0.8333, 0.1217], ["N", 0.5, 0.3333, 0.1217], ["N", 0.6667, 0.6667, 0.1217], ["N", 0.8333, 1.0, 0.1217], ["N", 0.6667, 0.1667, 0.1217], ["N", 0.8333, 0.5, 0.1217], ["N", 0.0, 0.8333, 0.1217], ["N", 1.0, 0.3333, 0.1217], ["Ga", 0.1667, 0.6667, 0.1625], ["Ga", 0.3333, 1.0, 0.1625], ["Ga", 0.1667, 0.1667, 0.1625], ["Ga", 0.3333, 0.5, 0.1625], ["Ga", 0.5, 0.8333, 0.1625], ["Ga", 0.5, 0.3333, 0.1625], ["Ga", 0.6667, 0.6667, 0.1625], ["Ga", 0.8333, 1.0, 0.1625], ["Ga", 0.6667, 0.1667, 0.1625], ["Ga", 0.8333, 0.5, 0.1625], ["Ga", 0.0, 0.8333, 0.1625], ["Ga", 1.0, 0.3333, 0.1625], ["N", 0.0, 0.5, 0.1758], ["N", 0.1667, 0.8333, 0.1758], ["N", 0.0, 0.0, 0.1758], ["N", 0.1667, 0.3333, 0.1758], ["N", 0.3333, 0.6667, 0.1758], ["N", 0.3333, 0.1667, 0.1758], ["N", 0.5, 0.5, 0.1758], ["N", 0.6667, 0.8333, 0.1758], ["N", 0.5, 0.0, 0.1758], ["N", 0.6667, 0.3333, 0.1758], ["N", 0.8333, 0.6667, 0.1758], ["N", 0.8333, 0.1667, 0.1758], ["Ga", 0.0, 0.5, 0.2166], ["Ga", 0.1667, 0.8333, 0.2166], ["Ga", 0.0, 0.0, 0.2166], ["Ga", 0.1667, 0.3333, 0.2166], ["Ga", 0.3333, 0.6667, 0.2166], ["Ga", 0.3333, 0.1667, 0.2166], ["Ga", 0.5, 0.5, 0.2166], ["Ga", 0.6667, 0.8333, 0.2166], ["Ga", 0.5, 0.0, 0.2166], ["Ga", 0.6667, 0.3333, 0.2166], ["Ga", 0.8333, 0.6667, 0.2166], ["Ga", 0.8333, 0.1667, 0.2166], ["N", 0.1667, 0.6667, 0.23], ["N", 0.3333, 1.0, 0.23], ["N", 0.1667, 0.1667, 0.23], ["N", 0.3333, 0.5, 0.23], ["N", 0.5, 0.8333, 0.23], ["N", 0.5, 0.3333, 0.23], ["N", 0.6667, 0.6667, 0.23], ["N", 0.8333, 1.0, 0.23], ["N", 0.6667, 0.1667, 0.23], ["N", 0.8333, 0.5, 0.23], ["N", 0.0, 0.8333, 0.23], ["N", 1.0, 0.3333, 0.23], ["H", 0.3333, 1.0, 0.2512], ["H", 0.1667, 0.1667, 0.2512], ["H", 0.3333, 0.5, 0.2512], ["H", 0.5, 0.8333, 0.2512], ["H", 0.6667, 0.6667, 0.2512], ["H", 0.6667, 0.1667, 0.2512], ["H", 0.8333, 0.5, 0.2512], ["H", 0.0, 0.8333, 0.2512], ["H", 1.0, 0.3333, 0.2512], ["Al", 0.0941, 0.1392, 0.6432], ["N", 0.1492, 0.3133, 0.6254], ["O", 0.8055, 0.2203, 0.8625], ["O", 0.4138, 0.7206, 0.7058], ["O", 0.2958, 0.4411, 0.7675], ["O", 0.5414, 0.9841, 0.8593], ["O", 0.8659, 0.8917, 0.8014], ["O", 0.3412, 0.6932, 0.963], ["Al", 0.4109, 0.6204, 0.7771], ["O", 0.598, 0.6904, 0.7773], ["Al", 0.7725, 0.8789, 0.8905], ["Al", 0.5329, 0.3919, 0.8846], ["O", 0.2232, 0.075, 0.7225], ["Al", 0.6773, 0.68, 0.9524], ["O", 0.5814, 0.2259, 0.6672], ["Al", 0.3894, 0.3796, 0.9426], ["In", 0.904, 0.4242, 0.733], ["O", 0.0686, 0.186, 0.8591], ["N", 0.3196, 0.4956, 0.6763], ["N", 0.9722, 0.3283, 0.7599], ["O", 0.6547, 0.3324, 0.6223], ["O", 0.8353, 0.6647, 0.7566], ["Al", 0.0152, 0.7465, 0.7562], ["Al", 0.2384, 0.9257, 0.714], ["O", 0.1899, 0.2899, 0.7222], ["Al", 0.99, 0.9806, 0.7741], ["O", 0.2301, 0.3881, 0.9594], ["Al", 0.6376, 0.6741, 0.6368], ["O", 0.963, 0.46, 0.9619], ["O", 0.0988, 0.9074, 0.7766], ["Al", 0.7892, 0.6344, 0.8929], ["O", 0.9065, 0.1, 0.7061], ["Al", 0.939, 0.8583, 0.6426], ["O", 0.6883, 0.8394, 0.9641], ["O", 0.9543, 0.97, 0.7385], ["In", 0.479, 0.1497, 0.9368], ["In", 0.4171, 0.818, 0.832], ["O", 0.0698, 0.1643, 0.7819], ["O", 0.1073, 0.6714, 0.769], ["O", 0.7604, 0.2575, 0.7082], ["Al", 0.9101, 0.1818, 0.7821], ["O", 0.7156, 0.432, 0.8843], ["O", 0.7725, 0.7426, 0.9218], ["O", 0.4032, 0.7547, 0.7597], ["O", 0.2002, 0.8147, 0.6233], ["O", 0.162, 0.164, 0.6767], ["O", 0.3383, 0.6322, 0.8086], ["O", 0.9949, 0.7901, 0.6672], ["O", 0.8196, 0.5212, 0.7034], ["N", 0.3837, 0.9698, 0.6901], ["Al", 0.6658, 0.1859, 0.6395], ["Al", 0.7145, 0.0491, 0.8411], ["In", 0.9663, 0.9559, 0.8423], ["N", 0.4939, 0.495, 0.6261], ["O", 0.8094, 0.7154, 0.6224], ["Al", 0.2354, 0.2157, 0.8475], ["O", 0.3917, 0.2906, 0.8652], ["O", 0.1327, 0.8091, 0.9587], ["Al", 0.7031, 0.8686, 0.7911], ["O", 0.9079, 0.0008, 0.6508], ["Al", 0.4512, 0.8667, 0.7282], ["Al", 0.4769, 0.635, 0.8891], ["Al", 0.2951, 0.8124, 0.943], ["O", 0.1332, 0.6426, 0.6737], ["O", 0.7806, 0.0142, 0.7671], ["Al", 0.6883, 0.6671, 0.7468], ["Al", 0.9906, 0.3322, 0.6349], ["Al", 0.999, 0.543, 0.9271], ["O", 0.5987, 0.5757, 0.8845], ["O", 0.5214, 0.0319, 0.623], ["O", 0.5295, 0.2446, 0.7254], ["O", 0.3762, 0.6268, 0.8606], ["Al", 0.9745, 0.2663, 0.8472], ["Al", 0.8387, 0.9941, 0.9479], ["Al", 0.7552, 0.2927, 0.8887], ["Al", 0.2947, 0.3328, 0.6905], ["O", 0.7003, 0.0776, 0.6671], ["O", 0.0741, 0.9956, 0.6202], ["Al", 0.2619, 0.5019, 0.8348], ["O", 0.3013, 0.6249, 0.6243], ["O", 0.6486, 0.7058, 0.6712], ["Al", 0.5113, 0.3248, 0.645], ["Al", 0.3741, 0.1303, 0.7452], ["O", 0.0728, 0.772, 0.7194], ["Al", 0.5332, 0.958, 0.8955], ["O", 0.3519, 0.2149, 0.9618], ["O", 0.9716, 0.9527, 0.9601], ["O", 0.4686, 0.3613, 0.68], ["O", 0.6777, 0.7931, 0.7254], ["O", 0.3305, 0.1744, 0.779], ["In", 0.3481, 0.993, 0.6491], ["Al", 0.1609, 0.6513, 0.6374], ["Al", 0.8239, 0.29, 0.948], ["O", 0.3174, 0.894, 0.8048], ["Al", 0.2388, 0.0019, 0.8012], ["O", 0.6201, 0.001, 0.7212], ["O", 0.2798, 0.3565, 0.8215], ["O", 0.8866, 0.3689, 0.915], ["O", 0.6719, 0.284, 0.9617], ["Al", 0.6084, 0.409, 0.706], ["O", 0.8455, 0.0176, 0.9136], ["O", 0.9398, 0.6569, 0.9171], ["N", 0.8224, 0.18, 0.622], ["O", 0.1336, 0.5138, 0.7217], ["O", 0.3594, 0.1786, 0.6275], ["O", 0.5265, 0.5249, 0.9633], ["Al", 0.9845, 0.6672, 0.6901], ["Al", 0.1437, 0.3926, 0.744], ["Al", 0.2692, 0.5453, 0.9403], ["O", 0.579, 0.8174, 0.8983], ["O", 0.3759, 0.9108, 0.913], ["O", 0.8417, 0.1498, 0.9628], ["O", 0.0913, 0.44, 0.8434], ["N", 0.3495, 0.9477, 0.7454], ["O", 0.4299, 0.9734, 0.9634], ["Al", 0.5442, 0.6672, 0.7002], ["O", 0.7857, 0.9574, 0.8577], ["Al", 0.2425, 0.5887, 0.6933], ["O", 0.8649, 0.1649, 0.8177], ["Al", 0.0748, 0.104, 0.7141], ["Al", 0.7568, 0.0042, 0.641], ["Al", 0.2517, 0.2822, 0.7876], ["Al", 0.8496, 0.1976, 0.6883], ["Al", 0.5755, 0.1257, 0.7006], ["O", 0.9805, 0.3305, 0.67], ["O", 0.1787, 0.6209, 0.9244], ["O", 0.6148, 0.9173, 0.8141], ["Al", 0.7765, 0.9779, 0.7298], ["Al", 0.9581, 0.7841, 0.944], ["O", 0.8204, 0.6659, 0.9667], ["O", 0.0178, 0.499, 0.6219], ["O", 0.4805, 0.3286, 0.919], ["O", 0.8669, 0.7936, 0.8741], ["Al", 0.3218, 0.4808, 0.639], ["O", 0.3816, 0.5212, 0.9183], ["O", 0.6556, 0.8399, 0.6227], ["N", 0.1756, 0.047, 0.8311], ["O", 0.6278, 0.1427, 0.9086], ["Al", 0.2795, 0.803, 0.7718], ["O", 0.5716, 0.5352, 0.7225]]}, "definitions": "The barrier for holes is the channel's valence edge less the insulator's, and that for electrons is the insulator's conduction edge less the channel's. By our own rule, the glass's valence edge passes over one filled level for every 20 anions, which in oxides usually puts it 0.2 to 0.7 eV under the highest, and with nitrogen can put it further. Its conduction edge passes over up to as many empty levels that are spread over fewer than ten atoms.", "run_times": ["r²SCAN and HSE06 on the channel's crystal (4 atoms): 11 s on 16 vCPUs (Intel Xeon).", "melt, quench and vibrations of the glass with PET-MAD, 6 runs (124 atoms): 2,678 to 4,357 s each on 4 vCPUs (AMD EPYC).", "r²SCAN relaxation of the glass in the DFT code, 6 runs (124 atoms): 111 to 224 s each on 16 vCPUs (AMD EPYC, Intel Xeon).", "levels of the glass in the DFT code, once with HSE06 and twice with dielectric-dependent PBE0, 6 runs (124 atoms): 157 to 560 s each on 16 vCPUs (AMD EPYC, Intel Xeon).", "melt and quench of the insulator on the channel with PET-MAD, 10 runs (308 atoms): 1,032 to 2,370 s each on 16 vCPUs (AMD EPYC, Intel Xeon).", "r²SCAN relaxation of the stack in the DFT code, 10 runs (398 atoms): 231 to 780 s each on 16 vCPUs (AMD EPYC, Intel Xeon)."]}